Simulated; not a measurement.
{"formula": "Ba2Cu2SbAs", "space_group": "P-6m2", "property": "Bader charges", "method": {"name": "r²SCAN+rVV10, with Bader's analysis of the density", "program": "our DFT code", "known_error": "In our tests on over 100 crystals, our DFT code's and VASP's mean charges of an element differed by 0.01 e in the median, and by about 0.3 e at most, in perchlorates, where our DFT code's match a calculation with all the electrons."}, "notes": ["Sites are numbered by element in the order of the structure's list, and are given only where an element's atoms differ by 0.05 e or more.", "A Bader charge is not an oxidation state: in a salt it's usually smaller, and in an alloy it also counts how the atoms share the space.", "Our own script averages the atoms' charges, and gives any maximum of the density on a bond between two like atoms of a non-metal or metalloid to those atoms.", "Electrons between the atoms, as in an electride, count as an atom's unless the density has a maximum there.", "The values leave out spin–orbit coupling."], "values": {"mean_charges_e": {"Ba": 1.29, "Cu": -0.16, "Sb": -1.02, "As": -1.25}, "charges_of_unlike_sites_e": {"Cu1": -0.07, "Cu2": -0.25}, "mean_basin_volumes_Å3": {"Ba": 27.2, "Cu": 19.5, "Sb": 35.7, "As": 31.3}}, "structure": {"cell": {"a": 4.45, "c": 9.359}, "sites": [["Ba", "2g", 0, 0, 0.2398], ["Cu", "1c", "1/3", "2/3", 0], ["Cu", "1f", "2/3", "1/3", 0.5], ["Sb", "1d", "1/3", "2/3", 0.5], ["As", "1e", "2/3", "1/3", 0]], "relaxed_in": "r²SCAN+rVV10", "starting_structure": "a calculated one from the Open Quantum Materials Database"}, "ground_state": {"method": "r²SCAN+rVV10", "program": "our DFT code", "energy_above_hull_meV_per_atom": 17, "magnetic_order": "none"}, "run_times": {"this_property": ["Our DFT code, r²SCAN+rVV10 single point with Bader charges (6 atoms, 726 k-points): 37 s on 4 vCPUs (AMD EPYC)."]}}